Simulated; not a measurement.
{"formula": "Rb2MoOF5", "space_group": "I4mm", "property": "electric field gradients and quadrupole couplings", "method": {"name": "r²SCAN+U (U = 2.7 eV on Mo)", "program": "dft", "known_error": "In our tests on 74 crystals, none a known magnet or with a U, 83 quadrupole couplings lay typically 10% from the measured ones, but small ones can be far off, and in four salts with nearly degenerate d orbitals Fe's Mössbauer splittings were mostly 1.6 to 3 times too large."}, "notes": ["The gradients are for atoms at rest. Vzz is the tensor's principal value of largest size. A coupling is the size of eQVzz/h, for the isotope's tabulated quadrupole moment Q (Stone, IAEA, INDC(NDS)-0833, 2021). A site's number counts its element's sites in the structure's order.", "The gradients are those of the magnetic state, whose order, uneven filling of the orbitals or slight distortion can give a site a gradient or an asymmetry that the structure's symmetry forbids. Where it makes a site's atoms differ, the largest is given. An NQR line leaves out the hyperfine field of that order, which would split it.", "The remaining notes are on the crystal's structure and ground state.", "The gap in r²SCAN+U may be too narrow, but a U on Mo or W can also open a gap in a crystal that is really a metal.", "r²SCAN+U can choose the wrong magnetic order, or give one to a crystal that really has none.", "A U can give moments to a compound with one d electron that really has none, as it does the metal SrVO₃, and VO₂, whose ions really pair."], "caution": "The crystal's structure or ground state is in some doubt; see the notes after the results.", "structure": {"cell": {"a": 6.184, "c": 8.603}, "sites": [["Rb", "4b", 0, 0.5, 0], ["Mo", "2a", 0, 0, 0.239], ["O", "2a", 0, 0, 0.0411], ["F", "2a", 0, 0, 0.4727], ["F", "8c", 0.2234, 0.2234, 0.2637]], "relaxed_in": "r²SCAN+U (U = 2.7 eV on Mo)", "starting_structure": "a calculated one from the Alexandria database"}, "values": {"sites": {"Rb": {"Vzz_1e21_V_per_m2": -0.78, "asymmetry": 0.15, "Vzz_axis": "at right angles to c (towards a neighbouring F)", "isotope": "87Rb", "quadrupole_coupling_size_MHz": 2.51, "highest_NQR_line_MHz": 1.26}, "Mo": {"Vzz_1e21_V_per_m2": -2.58, "asymmetry": 0.0, "isotope": "95Mo", "quadrupole_coupling_size_MHz": 1.37, "highest_NQR_line_MHz": 0.412}, "O": {"Vzz_1e21_V_per_m2": -5.8, "asymmetry": 0.0, "isotope": "17O", "quadrupole_coupling_size_MHz": 3.59, "highest_NQR_line_MHz": 1.08}, "F1": {"Vzz_1e21_V_per_m2": 2.52, "asymmetry": 0.0}, "F2": {"Vzz_1e21_V_per_m2": 7.6, "asymmetry": 0.24}}}, "ground_state": {"method": "r²SCAN+U", "program": "dft", "energy_above_hull_meV_per_atom": 4, "magnetic_order": "ferromagnetic", "kind_of_order_is_decided_in_this_method": false}, "notes_on_the_results": {"notes": ["Among the atoms of Rb, Vzz lies along 2 different directions.", "The remaining notes are on the crystal's structure and ground state.", "The magnetic order is undecided, since the lowest states are too close to rank with confidence.", "The gap depends on the order: in r²SCAN+U and on the same k-points, another state, with opposed spins and no net moment, has a gap that is 0.09 eV wider.", "The electrons with a U may settle in several states, and this is the lowest that a search found in this cell."]}, "run_times": {"this_property": ["r²SCAN+U single point with electric field gradients (9 atoms, 6×6×6 k-mesh, spin-polarised): 40 s on 4 vCPUs (Intel Xeon)."]}}